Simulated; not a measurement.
{"formula": "Sr2Co2O5", "space_group": "Ima2", "property": "relaxed structure and ground state", "method": {"name": "PBE", "program": "dft", "in_general": "The crystal is relaxed with density functional theory in a plane-wave PAW code, using PBE, a GGA functional, with spin. DFT starts from a learned potential's guess (PET-MAD or PET-OMat) where that lies near the starting structure, and from the starting structure too where the guess goes far. A few collinear magnetic orders are tried wherever a moment survives, and the relaxation keeps the starting symmetry unless such an order lowers it. All this is at 0 K, for perfectly ordered crystals, without zero-point energy, spin–orbit coupling, a Hubbard U or long-range dispersion forces.", "caveats": ["The ground state's runs didn't search the filling of the open d or f shell, so a state of lower energy, perhaps with a gap, may have been missed."]}, "values": {"volume_Å3_per_atom": 13.32, "density_g_per_cm3": 5.17, "formation_energy_eV_per_atom": -1.8, "band_gap_eV": 0.0, "magnetic_order": "ferrimagnetic", "net_spin_moment_μB_per_formula_unit": 1.02, "largest_atomic_spin_moment_μB": 2.42}, "structure": {"cell": {"a": 16.286, "b": 5.465, "c": 5.387}, "sites": [["Sr", "8c", 0.1104, 0.0088, 0], ["Co", "4a", 0, 0, 0.4977], ["Co", "4b", 0.25, 0.566, 0.0387], ["O", "4b", 0.25, 0.6124, 0.3937], ["O", "8c", 0.0034, 0.7488, 0.2492], ["O", "8c", 0.1438, 0.0259, 0.4894]], "relaxed_in": "PBE", "starting_structure": "a measured one from the Crystallography Open Database", "before_relaxation": {"space_group": "Ima2", "cell": {"a": 15.778, "b": 5.574, "c": 5.47}, "sites": [["Sr", "8c", 0.1116, 0.0102, 0], ["Co", "4a", 0, 0, 0.496], ["Co", "4b", 0.25, 0.563, 0.02], ["O", "4b", 0.25, 0.6284, 0.372], ["O", "8c", 0.0055, 0.7456, 0.249], ["O", "8c", 0.1425, 0.0376, 0.504]]}}, "measured": ["Measured at an unlisted temperature: a = 15.778 Å, b = 5.574 Å and c = 5.470 Å (Solid State Sciences 10, 1924, 2008; COD 1528661). The relaxed volume is 0.3% smaller. In the measured cell, the relaxed fractional coordinates put every atom within 0.15 Å of its measured place."], "notes_on_the_results": {"notes": ["Relaxed Sr₂Co₂O₅: space group Ima2, 18 atoms in the primitive cell, 13.32 Å³ per atom, 5.17 g/cm³", "Neighbours: Sr has 9 O at 2.44 to 2.97 Å. Co1 has 6 O (4 at 1.92 and 2 at 2.35 Å) [CoO₆ octahedron, uneven bonds]. Co2 has 4 O (2 at 1.82, 1 at 1.92 and 1 at 1.93 Å) [CoO₄, with angles of 100, 101, 106 and 144°]. O1 has 2 Co at 1.92 and 1.93 Å (122° apart) and 2 Sr at 2.44 Å. O2 has 2 Co at 1.92 Å (177° apart) and 4 Sr (2 at 2.62 and 2 at 2.64 Å). O3 has 2 Co at 1.82 and 2.35 Å (158° apart) and 4 Sr at 2.60 to 2.97 Å. The shortest Sr–Co distance is 3.23 Å, Co–Co 3.36 Å and Sr–Sr 3.60 Å.", "Formation energy: −1.800 eV per atom, from fcc Sr (space group Fm-3m), ferromagnetic hcp Co (space group P6_3/mmc) and O₂ molecules.", "Magnetism: ferrimagnetic, with a net moment of 1.02 μB per formula unit (μ₀M = 0.099 T). Spins are parallel out to 3.84 Å, and opposed in all of the Co1–Co2 pairs at 4.09 Å and in none of the Co2–Co2 pairs at 4.38 Å. The pairs that O bridges at over 140° are Co–O–Co at 3.84 Å (177°), all parallel; and Co–O–Co at 4.09 Å (158°), all opposed. The moments within atomic spheres, whose radii are about 0.4 of each atom's shortest bond and so grow with it, are Co1 −2.06, Co2 2.42, O1 0.33, O2 −0.16, O3 0.20 μB.", "This is the lowest state found from 11 collinear starts. On the structure relaxed from parallel spins, rougher runs with fewer k-points give the states these energies in meV per Co, by the share of pairs that are opposed: this order (none of Co2–Co2 at 3.36 Å, none of Co1–Co1 at 3.82 Å and all of Co1–Co2 at 4.11 Å), −100; all of Co2–Co2 at 3.36 Å, none of Co1–Co1 at 3.82 Å and half of Co1–Co2 at 4.11 Å, −83; none of Co2–Co2 at 3.36 Å, none of Co1–Co1 at 3.82 Å and half of Co1–Co2 at 4.11 Å, −53; parallel, 0; all of Co2–Co2 at 3.36 Å, all of Co1–Co1 at 3.82 Å and all of Co1–Co2 at 4.11 Å, +3.2. With each relaxed and with the full k-points, this state lies 103 meV per Co below parallel spins. The list leaves out further states, from −38 up.", "Band gap (PBE): none, so it is a metal. The density of states at the Fermi level, averaged over about 0.1 eV, is 0.41 per eV per atom. Its spin polarisation is 74%, in favour of the majority spin."]}, "run_times": {"this_calculation": ["PBE single point, 8 runs: from 25 s (18 atoms, 72 k-points, light settings) to 1.8 min (36 atoms, 36 k-points, spin-polarised, light settings) on 4 vCPUs (Intel Xeon), summing to 7.2 min.", "PBE single point, 7 runs (spin-polarised): from 11 s (36 atoms, 36 k-points, light settings) to 74 s (18 atoms, 400 k-points) on 16 vCPUs (AMD EPYC), summing to 3.1 min.", "PBE relaxation, 4 runs (18 atoms, spin-polarised): from 22 s (147 k-points, 6 steps) to 2.0 min (400 k-points, 5 steps) on 16 vCPUs (AMD EPYC), summing to 3.4 min.", "PBE single point with band energies (18 atoms, 392 k-points, bands at 169 k-points, spin-polarised): 69 s on 16 vCPUs (Intel Xeon).", "Together these used 2.5 vCPU-hours."]}}